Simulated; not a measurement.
{"material": "amorphous Ti₆₂Si₂₀Zn₁₈ oxide", "family": "optical oxide films and glasses", "design": {"base": "Ti", "second": "Zn", "second_percent": 18, "third": "Si", "third_percent": 20, "fourth": null, "fourth_percent": 0}, "nominal_atomic_percent": {"O": 64.54, "Si": 7.09, "Ti": 21.99, "Zn": 6.38}, "method": "One cell of this glass, which learned potentials quenched from the melt and DFT then relaxed. One cell's values scatter about the glass's. Springs kept the hot anions from pairing. So fast a quench leaves more disorder than a real glass has, and the composition may really crystallise or unmix. VASP then calculated the cells in r²SCAN+rVV10 at one k-point, without spin. A cell counts as relaxed if no force is over 0.15 eV/Å. A learned potential proposes how the ions follow a strain or a field, and directions in which it slides are pinned. That can leave one cell's modulus a fifth too high. The moduli are Voigt's averages, an upper bound. Neighbours are counted within 1.32 times the cation's usual distance to its three nearest anions, and their means are over the cations. The mean bond length averages each kind of bond's median. The formation energy is from the elements' crystals and molecules, whose runs had their own cutoff and k-meshes, with no correction. The electrons' responses are plain r²SCAN's. The spectrum is of independent electrons on a finer mesh, with the empty bands raised by HSE06's shift. Tauc's line is fitted where α is 30,000 to 200,000 per cm, and no gap is given where it ends well below the cells' lowest transitions. The index is at 633 nm, from ε∞ in a finite field, with that spectrum's dispersion.", "check_against_measurements": {"summary": "Against measurements on dense films and bulk glasses of oxides and oxynitrides, this method's mean error, and its root-mean-square error in a change, were: density 1% low and 5% (45 cases); Young's modulus 18% low and 21% (29 cases); index 1% high and 3% (34 cases); dielectric constant κ 3% low and 37% (76 cases); Tauc gap 13% low and 23% (31 cases, and 1 with no value). Over amorphous materials of all sorts, they were 1% high and 2% for 50 bond lengths, and 1% high and 13% for 53 coordination numbers. No formation energy or thermal conductivity was compared.", "properties": {"density": {"bar": "met", "least_change_taken_as_resolved": "12%"}, "Young's modulus": {"bar": "missed, with an error in a change of 21% (23% among films), against a bar of 11% and 64% for predicting no change", "least_change_taken_as_resolved": "26%"}, "refractive index": {"bar": "missed, with an error in a change of 4.1% among films, against a bar of 3.5% and 19% for predicting no change", "least_change_taken_as_resolved": "7%"}, "dielectric constant κ": {"bar": "missed, with an error in a change of 37% (45% among films), against a bar of 15% and 90% for predicting no change", "least_change_taken_as_resolved": "57%"}, "Tauc gap": {"bar": "missed, with an error in a change of 23%, against a bar of 9% and 39% for predicting no change", "least_change_taken_as_resolved": "26%"}, "mean bond length": {"bar": "missed, with an error in a change of 2.7% among films, against a bar of 2% and 22% for predicting no change", "least_change_taken_as_resolved": "4%"}, "mean coordination number": {"bar": "missed, with an error in a change of 13% (15% among films), against a bar of 10% and 69% for predicting no change", "least_change_taken_as_resolved": "17%"}}}, "atoms_in_the_cell": {"O": 65, "Si": 7, "Ti": 22, "Zn": 7}, "density_g_per_cm3": 3.997, "youngs_modulus_gpa": 116.957, "mean_coordination": 5.194, "mean_bond_length_angstrom": 1.91, "formation_energy_ev_per_atom": -2.961, "bulk_modulus_gpa": 113.944, "shear_modulus_gpa": 44.004, "failures": [], "structure_from_the_learned_potential": {"cubic_cell_side_angstrom": 10.464, "positions_angstrom": {"O": [[8.259, 3.54, 0.374], [3.048, 9.494, 5.926], [0.125, 2.023, 4.531], [1.472, 3.293, 9.616], [8.074, 6.266, 8.302], [3.573, 3.812, 8.169], [5.867, 3.639, 1.454], [7.19, 8.075, 10.252], [3.893, 6.913, 5.219], [2.868, 0.664, 4.088], [9.091, 9.658, 8.32], [9.209, 1.689, 6.819], [6.129, 8.437, 7.735], [1.064, 10.088, 0.453], [7.775, 2.134, 2.363], [7.054, 0.374, 7.315], [8.513, 10.25, 3.962], [9.975, 1.444, 9.66], [0.542, 8.061, 2.127], [8.866, 5.945, 5.478], [7.031, 5.862, 1.605], [7.54, 1.393, 9.922], [0.911, 7.966, 5.321], [3.819, 9.847, 0.85], [2.181, 7.679, 0.002], [6.054, 2.787, 8.323], [5.816, 8.602, 2.369], [8.931, 7.624, 3.365], [4.529, 6.155, 2.659], [10.238, 4.446, 7.388], [0.139, 2.057, 1.663], [5.921, 1.22, 4.752], [10.188, 6.872, 7.445], [5.158, 6.272, 7.7], [9.367, 4.953, 2.726], [8.847, 10.195, 1.236], [5.04, 4.359, 5.882], [4.953, 7.13, 0.003], [5.15, 1.081, 2.239], [0.756, 10.291, 3.215], [0.769, 5.26, 0.839], [4.558, 3.461, 3.73], [1.251, 2.246, 6.948], [2.596, 1.648, 1.407], [3.323, 4.738, 0.669], [8.482, 8.488, 5.883], [5.764, 10.067, 9.698], [1.888, 5.622, 8.956], [4.732, 1.917, 10.326], [3.715, 2.173, 5.988], [5.346, 9.127, 5.132], [1.564, 5.837, 3.341], [0.492, 10.332, 5.989], [3.389, 8.085, 7.913], [9.883, 7.363, 10.251], [2.404, 0.9, 9.05], [4.559, 0.196, 7.451], [2.282, 3.249, 3.839], [6.659, 6.792, 4.696], [3.042, 8.541, 3.215], [5.997, 4.932, 9.652], [7.585, 4.481, 6.824], [7.142, 3.92, 3.91], [2.434, 4.55, 5.957], [0.922, 8.849, 8.236]], "Si": [[1.906, 4.665, 10.351], [8.24, 7.303, 4.784], [3.549, 3.526, 5.085], [0.129, 1.467, 6.032], [4.064, 1.019, 1.056], [5.917, 10.024, 8.11], [9.018, 5.532, 7.119]], "Ti": [[6.454, 2.915, 10.123], [4.21, 0.504, 5.351], [10.215, 8.66, 6.78], [8.629, 0.91, 8.35], [0.176, 6.209, 2.3], [0.723, 7.268, 9.168], [6.578, 6.849, 8.985], [5.393, 5.423, 1.118], [5.224, 4.35, 7.809], [5.595, 8.786, 0.581], [9.488, 9.44, 2.824], [1.86, 9.397, 4.485], [1.241, 1.392, 10.344], [5.998, 2.303, 3.277], [1.514, 3.887, 7.579], [7.883, 4.252, 2.077], [4.749, 7.767, 3.617], [4.553, 7.944, 6.559], [6.752, 4.943, 5.296], [2.032, 8.893, 1.309], [1.334, 1.796, 3.17], [8.878, 1.689, 0.947]], "Zn": [[3.996, 1.878, 8.452], [1.98, 6.314, 5.164], [8.917, 8.995, 10.175], [7.215, 10.2, 5.369], [3.532, 6.75, 9.236], [2.564, 9.842, 7.936], [3.04, 4.69, 2.637]]}}, "structure_relaxed_by_dft": {"cubic_cell_side_angstrom": 10.451, "positions_angstrom": {"O": [[8.254, 3.544, 0.382], [3.043, 9.481, 5.913], [0.109, 2.012, 4.505], [1.468, 3.279, 9.597], [8.065, 6.234, 8.309], [3.568, 3.801, 8.155], [5.861, 3.642, 1.472], [7.187, 8.066, 10.25], [3.898, 6.898, 5.215], [2.852, 0.67, 4.085], [9.089, 9.662, 8.304], [9.191, 1.696, 6.805], [6.129, 8.424, 7.743], [1.046, 10.067, 0.448], [7.762, 2.13, 2.363], [7.048, 0.384, 7.314], [8.52, 10.257, 3.962], [9.957, 1.45, 9.647], [0.541, 8.049, 2.137], [8.824, 5.944, 5.472], [7.037, 5.869, 1.608], [7.52, 1.397, 9.919], [0.907, 7.954, 5.31], [3.811, 9.825, 0.847], [2.173, 7.657, 0.009], [6.055, 2.781, 8.31], [5.81, 8.599, 2.378], [8.904, 7.628, 3.356], [4.523, 6.139, 2.652], [10.23, 4.44, 7.381], [0.143, 2.057, 1.652], [5.91, 1.224, 4.744], [10.164, 6.867, 7.433], [5.162, 6.259, 7.701], [9.369, 4.956, 2.749], [8.831, 10.191, 1.232], [5.032, 4.36, 5.878], [4.952, 7.127, 0.003], [5.152, 1.075, 2.226], [0.762, 10.273, 3.187], [0.756, 5.248, 0.827], [4.554, 3.452, 3.729], [1.259, 2.236, 6.921], [2.591, 1.644, 1.403], [3.318, 4.729, 0.665], [8.461, 8.481, 5.884], [5.759, 10.066, 9.701], [1.886, 5.607, 8.934], [4.712, 1.929, 10.303], [3.72, 2.16, 5.994], [5.343, 9.121, 5.138], [1.583, 5.824, 3.326], [0.484, 10.317, 5.971], [3.381, 8.066, 7.899], [9.866, 7.353, 10.251], [2.404, 0.889, 9.04], [4.554, 0.178, 7.439], [2.276, 3.234, 3.849], [6.63, 6.796, 4.667], [3.043, 8.524, 3.215], [5.984, 4.914, 9.658], [7.576, 4.46, 6.814], [7.134, 3.927, 3.9], [2.434, 4.546, 5.953], [0.921, 8.824, 8.229]], "Si": [[1.902, 4.653, 10.331], [8.213, 7.307, 4.775], [3.543, 3.513, 5.085], [0.124, 1.47, 6.013], [4.06, 1.014, 1.046], [5.914, 10.014, 8.112], [9.003, 5.517, 7.112]], "Ti": [[6.429, 2.909, 10.115], [4.204, 0.495, 5.338], [10.196, 8.659, 6.775], [8.617, 0.931, 8.344], [0.19, 6.2, 2.294], [0.714, 7.249, 9.159], [6.573, 6.85, 8.975], [5.394, 5.417, 1.116], [5.225, 4.342, 7.798], [5.598, 8.776, 0.588], [9.475, 9.431, 2.813], [1.854, 9.376, 4.468], [1.238, 1.386, 10.328], [5.999, 2.304, 3.261], [1.52, 3.879, 7.565], [7.885, 4.269, 2.081], [4.755, 7.744, 3.616], [4.55, 7.938, 6.551], [6.742, 4.944, 5.29], [2.027, 8.882, 1.308], [1.332, 1.783, 3.158], [8.866, 1.699, 0.947]], "Zn": [[3.984, 1.873, 8.413], [1.976, 6.305, 5.16], [8.916, 8.995, 10.158], [7.218, 10.226, 5.368], [3.53, 6.734, 9.229], [2.561, 9.823, 7.924], [3.049, 4.659, 2.637]]}}, "run_times": ["melt and quench on the learned potential PET-MAD-S 1.6 (with VASP's single points, to correct its pressure), 6 runs (99 to 101 atoms): 4,940 to 5,832 s each on 4 vCPUs (Intel Xeon).", "r²SCAN+rVV10 relaxation in VASP, 6 runs (99 to 101 atoms): 604 to 15,260 s each on 16 vCPUs (AMD EPYC, Intel Xeon).", "r²SCAN response to a field in VASP, 4 runs (99 to 101 atoms): 1,493 to 2,033 s each on 16 vCPUs (AMD EPYC).", "r²SCAN+rVV10 force constants in VASP, 4 runs (99 to 101 atoms): 1,186 to 1,708 s each on 16 vCPUs (AMD EPYC, Intel Xeon).", "r²SCAN+rVV10 elastic constants in VASP, 6 runs (99 to 101 atoms): 1,830 to 5,934 s each on 16 vCPUs (AMD EPYC, Intel Xeon).", "HSE06 levels in VASP, 4 runs (99 to 101 atoms): 173 to 370 s each on 16 vCPUs (AMD EPYC, Intel Xeon).", "r²SCAN optical spectrum in VASP, 4 runs (99 to 101 atoms): 636 to 933 s each on 16 vCPUs (AMD EPYC)."]}